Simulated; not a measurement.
{"formula": "Eu2Mn(BO3)2", "space_group": "C2/m", "property": "refractive index and optical absorption", "method": {"name": "r²SCAN+U by independent particles, moved to HSE06's gap, without excitons, local fields, phonons or spin–orbit coupling", "program": "dft", "known_error": "We have no test on magnets, and in our tests on 54 other crystals with direct gaps over 1.2 eV, it missed the refractive index measured below the gap by 3% on average."}, "notes": ["HSE06 can hold up moments and open a false gap in a compound that is really a metal, as many with one d electron or a mixed valence are.", "The onsets share the error of HSE06's gap. In our tests on three rock-salt chalcogenides of divalent europium, HSE06's gap was 1 to 1.5 eV narrower than the measured one, and we have no test on its other compounds.", "The remaining notes are on the crystal's structure and ground state.", "r²SCAN can make the volume of a compound of divalent Eu 5% too small.", "r²SCAN puts europium's filled 4f states too high, so the real gap may be much wider than r²SCAN's.", "r²SCAN+U can choose the wrong magnetic order, or give one to a crystal that really has none."], "caution": "Some of these results are doubtful; see the notes after them.", "values": {"refractive_index_at_long_wavelengths": 1.94, "electronic_permittivity": 3.78, "refractive_index_at_589_nm": 2.06, "refractive_index_at_589_nm_by_polarisation": {"along b": 2.02, "along c": 2.02, "perpendicular to the bc plane": 2.15}, "birefringence_at_long_wavelengths": 0.102, "birefringence_at_589_nm": 0.135, "abbe_number": null, "onset_of_direct_absorption_at_1_per_μm_eV": 2.42, "onset_above_band_gap_eV": 0.18, "onset_of_direct_absorption_at_10_per_μm_eV": 3.11, "direct_absorption_at_589_nm_per_μm": 0, "efficiency_of_an_ideal_solar_cell_0.5_μm_thick_by_direct_absorption_percent": 13.5}, "structure": {"cell": {"a": 9.171, "b": 5.179, "c": 6.232, "beta": 119.11}, "sites": [["Eu", "4i", 0.2069, 0, 0.6847], ["Mn", "2a", 0, 0, 0], ["B", "4i", 0.4451, 0, 0.2422], ["O", "4i", 0.2763, 0, 0.1553], ["O", "8j", 0.0333, 0.2706, 0.2844]], "relaxed_in": "r²SCAN+U (U = 1.7 eV on Mn)", "starting_structure": "a calculated one from the Alexandria database"}, "ground_state": {"method": "r²SCAN+U", "program": "dft", "energy_above_hull_meV_per_atom": 17, "magnetic_order": "ferrimagnetic"}, "notes_on_the_results": {"notes": ["Every transition is moved up by 1.90 eV, which makes the least direct gap 2.24 eV, as in HSE06. That is also its band gap.", "The transition across r²SCAN+U's least direct gap, at Γ, is forbidden or nearly so: its Kane energy 2|p|²/m is under 0.01 eV. No transition at that point up to 3.0 eV higher has a mean Kane energy of 1 eV.", "Some polarisation reaches 1 per μm at 2.39 eV, and at 2.49 eV all of them do, a spread of 0.10 eV. The first polarisation lies at 21° from a and the last at 48° from c, 88° apart.", "Up to 9 eV, the mean ε₂, smoothed by 0.1 eV, has peaks of 1.9 at 3.3 eV and 0.96 at 5.2 eV.", "The mean index rises by 0.1727 from 656 to 486 nm, for an Abbe number of 6.2, which doesn't count, since the crystal absorbs at or near those wavelengths.", "Sunlight (AM1.5G) offers 10.0 mA/cm² above the band gap of 2.24 eV, of which a film 500 nm thick on a mirror, with no reflection at its front, absorbs 7.6. With only the radiative loss of a perfect absorber with that gap, a film's efficiency would be 13.5%. That is as uncertain as the absorption near the edge.", "The shift exceeds the gap that it corrects, so the strength of the absorption near the edge is uncertain. Where that absorption is strong, the index is uncertain too, even at long wavelengths. In a magnet one shift for all transitions is crude, and those within an ion's own shell, which colour many such crystals, are missing. r²SCAN+U misplaces the f levels of Eu, so the transitions from or to them are unreliable.", "The remaining notes are on the crystal's structure and ground state.", "The lowest calculated mixture of competing phases rests on the fitted energy of Mn, with which that metal's compounds are usually off by 0.1 eV for each of its atoms, and seldom by over 0.3. Alloys and other metal-rich compounds of Mn are left out in r²SCAN+U, and one of them might lower the mixture.", "Going by its formulas, the lowest mixture of competing phases holds more trivalent Eu than the crystal does. r²SCAN binds that ion too weakly, and so puts the crystal too low against that mixture."]}, "run_times": {"this_property": ["HSE06 single point with band energies (11 atoms, 60 k-points, bands at 4 k-points, spin-polarised): 29 s on 16 vCPUs (Intel Xeon).", "r²SCAN+U single point with independent-particle optics (11 atoms, 288 k-points, 110 bands, k·p interpolation between the k-points, spin-polarised): 64 s on 16 vCPUs (Intel Xeon).", "r²SCAN+U single point with independent-particle optics (11 atoms, 288 k-points, 1 k-point for the optics, 43 empty bands, spin-polarised): 41 s on 16 vCPUs (Intel Xeon).", "Together these used 36 vCPU-minutes."]}}